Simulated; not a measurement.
{"formula": "La6SiAs2S3", "space_group": "C2/m", "property": "electric field gradients and quadrupole couplings", "method": {"name": "r²SCAN+rVV10", "program": "dft", "known_error": "In our tests on 74 crystals, 83 quadrupole couplings of various elements lay typically 10% from the measured ones, and within 25% four times in five, though small ones can be far off."}, "notes": ["The gradients are for atoms at rest. Vzz is the tensor's principal value of largest size. A coupling is the size of eQVzz/h, for the isotope's tabulated quadrupole moment Q (Stone, IAEA, INDC(NDS)-0833, 2021). A site's number counts its element's sites in the structure's order."], "caution": "Some of these results are doubtful; see the notes after them.", "structure": {"cell": {"a": 18.586, "b": 4.284, "c": 8.525, "beta": 102.66}, "sites": [["La", "4i", 0.1654, 0, 0.0812], ["La", "4i", 0.1661, 0, 0.584], ["La", "4i", 0.4995, 0, 0.2479], ["Si", "2a", 0, 0, 0], ["As", "4i", 0.3324, 0, 0.6648], ["S", "2c", 0, 0, 0.5], ["S", "4i", 0.3325, 0, 0.1678]], "relaxed_in": "r²SCAN+rVV10", "starting_structure": "a calculated one from the Alexandria database"}, "values": {"sites": {"La1": {"Vzz_1e21_V_per_m2": -3.08, "asymmetry": 0.29, "isotope": "139La", "quadrupole_coupling_size_MHz": 15.4, "highest_NQR_line_MHz": 3.26}, "La2": {"Vzz_1e21_V_per_m2": 0.95, "asymmetry": 0.04, "isotope": "139La", "quadrupole_coupling_size_MHz": 4.75, "highest_NQR_line_MHz": 1.02}, "La3": {"Vzz_1e21_V_per_m2": 3.07, "asymmetry": 0.49, "isotope": "139La", "quadrupole_coupling_size_MHz": 15.3, "highest_NQR_line_MHz": 3.19}, "Si": {"Vzz_1e21_V_per_m2": 0.25, "asymmetry": 0.06}, "As": {"Vzz_1e21_V_per_m2": 1.51, "asymmetry": 0.36, "Vzz_axis": "at 53° to its shortest bond (to La)", "isotope": "75As", "quadrupole_coupling_size_MHz": 11.4, "highest_NQR_line_MHz": 5.81}, "S1": {"Vzz_1e21_V_per_m2": -1.0, "asymmetry": 0.32, "isotope": "33S", "quadrupole_coupling_size_MHz": 1.67, "highest_NQR_line_MHz": 0.85}, "S2": {"Vzz_1e21_V_per_m2": -1.03, "asymmetry": 0.18, "isotope": "33S", "quadrupole_coupling_size_MHz": 1.73, "highest_NQR_line_MHz": 0.868}}}, "ground_state": {"method": "r²SCAN+rVV10", "program": "dft", "energy_above_hull_meV_per_atom": 16, "magnetic_order": "none"}, "notes_on_the_results": {"notes": ["At As, a coarser mesh of k-points changes the gradient by 7%.", "By Löwdin's projections, As's p orbital along the axis of Vzz holds 1.32 electrons, and the two across it 1.31 each on average. These counts move charge from anions to cations, so they compare only between sites with like neighbours, and to about 0.03 electron. In our tests an imbalance of under 0.2 electron followed the gradient poorly.", "At La1, La2, La3, Si, S1 and S2, a coarser mesh of k-points may change the gradient by up to a quarter, or by 0.04 × 10²¹ V/m² where it is small."]}, "run_times": {"this_property": ["r²SCAN+rVV10 single point with electric field gradients, 2 runs (12 atoms): 16 s (288 k-points) and 27 s (648 k-points) on 16 vCPUs (AMD EPYC).", "r²SCAN+rVV10 single point (12 atoms, 288 k-points): 22 s on 16 vCPUs (AMD EPYC).", "Together these used 17 vCPU-minutes."]}}